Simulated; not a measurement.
{"formula": "Ni2CuZn", "space_group": "Cm", "property": "orbital make-up of the electronic states", "method": {"name": "r²SCAN, with Löwdin's projections of the states", "program": "our DFT code", "known_error": "In our tests on 61 crystals, our DFT code and VASP agreed within 0.05 eV on a centre and 1 point on a share nine times in ten, but another choice of orbitals often changes a share by 10 to 60% of itself, and typically moves a centre by 0.1 eV, or by 0.3 for an early metal's d and 0.7 for a metal's p."}, "notes": ["Our DFT code projects the states on free atoms' orbitals, made orthogonal by Löwdin's method, and our own script averages over energy, so counts and shares are approximate.", "A shell's centre is the mean energy of the middle 80% of its filled states, over all its element's atoms, and its marks are the means around their 10% and 90% points. Its count includes its share of the bonds, so a formally empty shell has one too.", "In our tests against measurement (in arXiv:1505.05245 and arXiv:2007.11150), r²SCAN put the d states of Zn and Cd 1.6 to 3.2 eV too high.", "Energies are from the Fermi level, and states are counted down to −12 eV, or −17 for Zn 3d. A shell may have gaps between its marks, so its centre is a mean and needn't be a level. Weight in a distant band can pull a mark far out, and the centre too.", "Densities of states are of both spins, and are converged to about 5%, except beside narrow peaks and in dips. Those at the Fermi level are averaged over about 0.1 eV, so beside a steep edge they take in its tail.", "The rest of the states lies in shells that aren't named, such as most elements' outer s, or in no orbital, as between the atoms. Most metals' empty p shells aren't projected on, so their neighbours' counts and shares take in part of that weight."], "caution": "The crystal's structure or ground state is in some doubt; see the notes after the results.", "structure": {"cell": {"a": 8.328, "b": 2.556, "c": 4.302, "beta": 101.12}, "sites": [["Ni", "2a", 0, 0, 0], ["Ni", "2a", 0.2549, 0, 0.7534], ["Cu", "2a", 0.5046, 0, 0.5099], ["Zn", "2a", 0.75, 0, 0.2478]], "relaxed_in": "r²SCAN", "starting_structure": "a calculated one from the Alexandria database"}, "values": {"filled_shells": {"Ni 3d": {"electrons_per_atom": 9.0, "centre_eV": -1.62, "lower_mark_eV": -3.5, "upper_mark_eV": -0.4}, "Cu 3d": {"electrons_per_atom": 9.8, "centre_eV": -3.11, "lower_mark_eV": -4.3, "upper_mark_eV": -1.5}, "Zn 3d": {"electrons_per_atom": 10.0, "centre_eV": -7.52, "lower_mark_eV": -7.9, "upper_mark_eV": -6.8}}, "states_at_the_fermi_level_per_eV_per_atom": 0.62, "mean_states_per_eV_per_atom_in_ranges_from_the_fermi_level": {"−1.5 to 0 eV": 1.78, "−0.3 to 0 eV": 0.97, "0 to 0.3 eV": 0.55, "0 to 1.5 eV": 0.38}, "shares_at_the_fermi_level_percent": {"Ni 3d": 73, "Cu 3d": 6, "the rest": 20}, "states_at_the_fermi_level_per_eV_per_atom_of_its_element": {"Ni 3d": 0.91, "Cu 3d": 0.15, "Zn 3d": 0.01}}, "ground_state": {"method": "r²SCAN", "program": "our DFT code", "energy_above_hull_meV_per_atom": 53, "magnetic_order": "none"}, "notes_on_the_results": {"notes": ["Within 1.5 eV of the Fermi level the density of states, per eV and atom and averaged over about 0.1 eV, is highest (2.24) at −1.25 eV. Within 1.5 eV of the Fermi level it is lowest (0.29) at the upper end of that range.", "The remaining notes are on the crystal's structure and ground state.", "Another structure of this formula, one from the Materials Project in space group Fm-3m, lies 31 meV per atom below the crystal."]}, "run_times": {"this_property": ["Our DFT code, r²SCAN single point with density of states (4 atoms, 1,764 k-points, 11,664-point k-mesh for the density of states): 74 s on 16 vCPUs (Intel Xeon)."]}}